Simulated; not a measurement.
{"material": "R-3m PtCoO₂(0001) on P4₂/mnm TaO₂(100)", "family": "joints between two conductors", "design": {"substrate": "TaO2", "film": "PtCoO2", "fit": 1}, "method": "One abrupt interface between two stoichiometric slabs in vacuum, at 0 K, with the film strained to the substrate. Indices are on the axes of each space group's standard setting. Each crystal was relaxed beforehand in r²SCAN+rVV10 in VASP. The learned potential PET-MAD ranked its faces and endings, and with D3 chose the arrangement, and but for magnetic metals and some other magnets set the film's thinning and inner displacements and each slab's far face, which DFT holds as they are. r²SCAN+rVV10 in our DFT code (PAW, 480 eV, dipole correction) relaxed up to 6 Å on each side of the interface, and the same atoms of each slab alone, for up to three pairs of endings. The values are those of the pair with the highest work of separation less the cost of its two cuts, which is the potential's less what the bare slabs gain in DFT.", "check_against_measurements": {"summary": "The works were compared with published values for 30 pairs. The 6 pairs of solid elements, whose values rest on estimated surface energies, were 0.27 J/m² off (root mean square), but the 24 of a metal on a carbide, nitride or boride, mostly measured as liquid drops and then raised by 28% (the median by which the solid metals' calculated surface energies exceed their liquids' measured surface tensions), were 1.3 J/m² too high on average, and their differences hardly beat predicting none (1.15 against 1.26 J/m²). The work functions of 41 faces, nearly all of elements, were 0.31 eV off, and 0.11 eV too low on average. Works between other compounds, and the distance, are unchecked. About a fifth of the library was added after this comparison: most of its magnets, ordered alloys and semimetals, every crystal of over 24 atoms, and those with Pr, Nd or a noble gas.", "properties": {"work of separation": {"bar": "missed, with an error in a change of 1.18 J/m², against a bar of 0.45 and 1.44 for predicting no change", "least_change_taken_as_resolved": "1.45 J/m²"}, "contact potential": {"bar": "missed, with an error in a change of 0.41 eV, against a bar of 0.30 and 0.82 for predicting no change", "least_change_taken_as_resolved": "0.45 eV"}}}, "warnings": ["Nothing tests how far the two crystals would react in time, or whether this interface could be grown. Other faces, endings or oxygen contents can give very different values."], "substrate": {"formula": "TaO2", "space_group": "P4_2/mnm", "lattice_lengths_A": [4.948, 4.948, 2.853], "face": "(100)", "cells_in_the_ending": 1, "outer_planes_before_relaxing": "O, Ta at 1.1 Å, O at 2.1 Å, O at 2.5 Å", "on_the_relaxed_bare_face": "each element's outermost atom lies at a depth of 0.0 Å for O and 1.0 Å for Ta", "bare_work_function_eV": 4.35}, "film": {"formula": "PtCoO2", "space_group": "R-3m", "lattice_lengths_A": [2.815, 2.815, 17.819], "face": "(0001)", "cells_in_the_ending": 1, "outer_planes_before_relaxing": "Pt, O at 2.0 Å, Co at 3.0 Å", "on_the_relaxed_bare_face": "each element's outermost atom lies at a depth of 0.0 Å for Pt, 2.0 Å for O and 3.0 Å for Co", "note": "The lattice lengths are the unstrained crystal's, and the bare levels the strained film's.", "bare_work_function_eV": 5.14}, "fit": "4 cells of PtCoO₂(0001) on 2 of TaO₂(100), with [11-20] along [001], in 28.2 Å² and 62 atoms; the film is strained by +1.5% and +1.4% in the plane and −0.3% along its normal", "values": {"work_of_separation_J_per_m2": 3.86, "shortest_distance_across_A": 2.04, "contact_potential_eV": 0.8}, "standard_errors": {}, "definitions": {"work_of_separation_J_per_m2": "The energy to part the interface into two relaxed slabs, with the film still strained.", "shortest_distance_across_A": "The shortest distance between an atom of the substrate and one of the film.", "contact_potential_eV": "The film's work function less the substrate's, on the bare faces that join."}, "search": ["the learned potential PET-MAD, with D3's dispersion, relaxed 32 placings of 2 pairs of endings, and has a work of separation of 3.54 J/m² for this one", "TaO₂ ends, before relaxing and in one cell of its face, in O, Ta at 1.1 Å, O at 2.1 Å, O at 2.5 Å", "PtCoO₂ ends, before relaxing and in one cell of its face, in Pt, O at 2.0 Å, Co at 3.0 Å"], "other_endings": ["in the same DFT with PtCoO₂ ending in O, Co at 1.0 Å, O at 1.9 Å, which ranks 1.35 J/m² behind: contact potential +3.54 eV and work of separation 2.57 J/m², with a bare work function of 7.89 eV for PtCoO₂ and O–Ta nearest across (its joined cell's furthest atom, of Ta, moved 1.09 Å)"], "bonding": "shortest distance across 2.04 Å (Pt–O, the film's atom first); contacts within 1.17 times their covalent radii and 0.7 Å of both atoms' shortest: Pt–O 7.1 per nm² at 2.04 Å, Pt–Ta 7.1 per nm² at 2.42–2.43 Å", "structure": {"cell_A": [[-5.707, 0.0, 0.0], [-2.853, -4.948, 0.0], [0.0, 0.0, 38.4]], "symbols": "O Ta O O Ta O O Ta O O Ta O O Ta O O Ta O O Ta O O Ta O O Ta O O Ta O O Co O Pt O Co O Pt O Co O Pt O Co O Pt O Co O Pt O Co O Pt O Co O Pt O Co O Pt", "substrate_atoms": 30, "positions_from_the_learned_potential_A": [[-4.28, -4.56, 7.6], [-2.85, -0.05, 8.84], [-4.28, -1.33, 9.53], [-5.71, -3.67, 10.19], [-4.28, -2.49, 11.21], [-5.71, -1.33, 12.18], [-4.28, -3.85, 12.63], [-2.85, 0.0, 13.68], [-4.28, -1.16, 14.61], [-5.71, -3.55, 15.14], [-4.28, -2.47, 16.15], [-5.71, -1.33, 16.91], [-4.28, -3.86, 17.64], [-5.7, -4.84, 18.75], [-4.28, -1.24, 19.04], [-7.13, -4.56, 7.6], [-5.7, -0.05, 8.84], [-1.42, -1.33, 9.53], [-2.86, -3.67, 10.19], [-7.13, -2.49, 11.21], [-2.86, -1.33, 12.18], [-7.14, -3.85, 12.63], [0.0, 0.0, 13.68], [-1.43, -1.16, 14.61], [-2.86, -3.55, 15.13], [-1.43, -2.46, 16.15], [-2.86, -1.32, 16.92], [-7.14, -3.86, 17.64], [-2.85, -4.83, 18.76], [-1.42, -1.24, 19.04], [-7.21, -4.52, 30.8], [-2.93, -3.7, 29.94], [-4.35, -2.87, 28.96], [-4.36, -2.86, 26.99], [-4.36, -2.86, 24.99], [-7.21, -4.5, 24.04], [-2.93, -3.67, 23.12], [-2.92, -3.7, 20.91], [-4.36, -4.52, 30.8], [-5.78, -3.7, 29.94], [-7.21, -2.87, 28.96], [-7.21, -2.86, 26.99], [-7.21, -2.86, 24.99], [-4.36, -4.5, 24.04], [-5.78, -3.67, 23.12], [-5.77, -3.7, 20.91], [-2.93, -2.05, 30.8], [-4.36, -1.22, 29.94], [-5.78, -0.4, 28.96], [-5.78, -0.39, 26.99], [-5.78, -0.38, 24.99], [-2.93, -2.04, 24.04], [-4.36, -1.22, 23.08], [-4.33, -1.27, 21.08], [-5.78, -2.05, 30.8], [-1.5, -1.22, 29.94], [-2.93, -0.4, 28.96], [-2.93, -0.39, 26.99], [-2.93, -0.38, 24.99], [-5.78, -2.04, 24.04], [-1.5, -1.23, 23.08], [-1.48, -1.27, 21.08]], "relaxed_positions_A": [[-4.28, -4.56, 7.6], [-2.85, -0.05, 8.84], [-4.28, -1.33, 9.53], [-5.71, -3.67, 10.19], [-4.28, -2.49, 11.21], [-5.71, -1.33, 12.18], [-4.28, -3.85, 12.63], [-2.85, 0.0, 13.68], [-4.28, -1.16, 14.65], [-5.71, -3.59, 15.18], [-4.28, -2.46, 16.15], [-5.71, -1.39, 17.01], [-4.28, -3.86, 17.67], [-5.7, -4.82, 18.78], [-4.28, -1.2, 19.17], [-7.13, -4.56, 7.6], [-5.7, -0.05, 8.84], [-1.42, -1.33, 9.53], [-2.86, -3.67, 10.19], [-7.13, -2.49, 11.21], [-2.86, -1.33, 12.18], [-7.14, -3.85, 12.63], [0.0, 0.0, 13.68], [-1.43, -1.16, 14.65], [-2.86, -3.59, 15.18], [-1.43, -2.46, 16.15], [-2.86, -1.39, 17.01], [-7.13, -3.86, 17.67], [-2.85, -4.82, 18.78], [-1.42, -1.19, 19.17], [-7.2, -4.71, 30.92], [-2.91, -3.89, 30.06], [-4.34, -3.06, 29.08], [-4.34, -3.05, 27.11], [-4.34, -3.05, 25.11], [-7.2, -4.69, 24.16], [-2.92, -3.86, 23.23], [-2.94, -3.87, 21.01], [-4.34, -4.71, 30.92], [-5.77, -3.89, 30.06], [-7.19, -3.06, 29.08], [-7.2, -3.05, 27.11], [-7.2, -3.05, 25.11], [-4.34, -4.69, 24.16], [-5.77, -3.86, 23.23], [-5.79, -3.87, 21.01], [-2.92, -2.24, 30.92], [-4.34, -1.41, 30.06], [-5.77, -0.59, 29.08], [-5.77, -0.58, 27.11], [-5.77, -0.58, 25.11], [-2.92, -2.23, 24.16], [-4.34, -1.41, 23.19], [-4.32, -1.4, 21.2], [-5.77, -2.24, 30.92], [-1.49, -1.41, 30.06], [-2.91, -0.59, 29.08], [-2.92, -0.58, 27.11], [-2.92, -0.58, 25.11], [-5.77, -2.23, 24.16], [-1.49, -1.41, 23.19], [-1.47, -1.4, 21.2]], "largest_force_eV_per_A": 0.055}, "run_times": ["structure search with the learned potential PET-MAD and D3 (62 atoms): 121 s on 16 vCPUs (Intel Xeon).", "r²SCAN+rVV10 relaxation of a slab in our DFT code, 5 runs (30 to 62 atoms): 82 to 429 s each on 16 vCPUs (Intel Xeon).", "r²SCAN+rVV10 single point of a slab in our DFT code, 5 runs (30 to 62 atoms): 71 to 235 s each on 16 vCPUs (AMD EPYC, Intel Xeon)."]}